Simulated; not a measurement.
{"formula": "BaIrO3", "space_group": "P6_3/mmc", "property": "magnetic ground state among collinear orders", "method": {"name": "r²SCAN", "program": "dft", "known_error": "On oxides and halides that come out as metals without a U in our tests, it told rightly whether a magnet has a net moment or is an antiferromagnet in 25 of 44, and gave moments to 32 of 38 that have no magnetic order. Its competing phases and elements may have used any of our builds. Put on one zero, their energies agreed within 0.13 meV per atom in nine of ten, but about one magnetic run in fifty ended in another state."}, "notes": ["The values leave out spin–orbit coupling."], "caution": "Some of these results are doubtful; see the notes after them.", "structure": {"cell": {"a": 5.766, "c": 5.075}, "sites": [["Ba", "2c", "1/3", "2/3", 0.25], ["Ir", "2a", 0, 0, 0], ["O", "6h", 0.8419, 0.6838, 0.25]], "relaxed_in": "r²SCAN", "starting_structure": "a calculated one from the Open Quantum Materials Database"}, "values": {"magnetic_order": "none", "kind_of_order_is_decided_in_this_method": true, "net_moment_μB_per_formula_unit": 0.0}, "measured": ["Measured on BaIrO3 (C2/m): net moment 0.006 μB/atom (a weak ferromagnet's, saturated only at 20 T, at 5 K).", "Measured on BaIrO3 (9-layer polytype, C2/m): saturation moment per atom 0.006 μB (5 K, magnetisation)."], "ground_state": {"method": "r²SCAN", "program": "dft", "energy_above_hull_meV_per_atom": 11}, "notes_on_the_results": {"notes": ["The crystal lies 11 meV per atom above another structure of this formula, one from our own calculations in space group Pnma.", "No lower state came from starting with parallel or opposed spins. The first, coarse run had moments, which died in the relaxation."]}}